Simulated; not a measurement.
{"title": "Diffusion of Hf through Ti₅Si₃, by Ti vacancies", "series": ["Guests in Ti₅Si₃, on the Ti site", "Hf in silicides, on a metal's site"], "method": "Plane-wave PAW DFT in our DFT code, in a neutral periodic cell of the ideal crystal, of fixed size, at 0 K, with no zero-point energy or spin–orbit coupling. The learned potential PET-OMat-S 1.0 proposed starting structures, and gives none of the values. r²SCAN relaxed them with quicker settings: a 2×2×2 k-mesh, a smearing of 0.2 eV, coarser grids, larger cores for a host's late metals, and plane waves that fade out around 390 eV. r²SCAN's energies are single points at those structures, on a 5×5×5 mesh (interpolated from a coarser one) with that cutoff at 390 eV and a search for lower electronic and magnetic states, and are extrapolated from a smearing of 0.1 eV to none. PBEsol, RPBE and optB86b-vdW gave single points on the coarse mesh, with spin only where r²SCAN has moments and with those structures stretched to each one's own lattice, and take r²SCAN's correction for the mesh.", "search": "The potential found 24 forms and tried 90 paths between them. r²SCAN then made 16 relaxations, screened the saddles that could matter by single points, and made 11 climbing-image elastic bands, from bent starts. No saddle's vibrations were calculated. The search allows one vacancy, within 5.7 Å of the guest, and at most one host atom on a wrong site, so it leaves out clusters of vacancies. This is diffusion through the perfect lattice, while in a real film grain boundaries are often much faster.", "definitions": "The migration barrier is the highest saddle of the lowest path found on which the guest can travel without end, over the defect's lowest form. The pair has to travel as a whole, so the vacancy must also get round the guest, or leave it and come back. A binding energy is positive where the two attract. The activation energies are the highest saddle over the lone guest on its site, with and without the cost of making the vacancy, and hold at low temperature while few guests are paired. But where a vacancy costs less than the binding energy, most guests on these sites are paired in equilibrium, so the one with equilibrium vacancies counts from the pair, and equals the migration barrier. Clusters aren't allowed for. A guest that prefers another sort of site has to pay that difference too. A removed host atom goes to a reservoir at either of two limits. Each is where the host meets that pure element (hexagonal close-packed Ti; diamond-cubic Si) or, if that comes first, where the other element's vacancies cost nothing. Each method has its own limits, which are named as in r²SCAN. These are outer bounds, which ignore antisites, the host's other compounds and any that the guest would form. A relaxation volume is by how much the defect would swell the crystal at a fixed shape (which the bulk modulus also assumes), and directions are on the conventional cell's three axes.", "known_errors": "Against measurements, the main method's activation energies with equilibrium vacancies, taken at a pure element's chemical potential or midway between the two and not at these records' narrower limits, were 51% off on average (2.25 eV, and at worst 101% too high, for Mo in MoSi₂) for 10 cases in TiC, ZrC, NbC, NiAl, MoSi₂, TiSi₂, CoSi₂ and TiN, and 9 were too high. That misses our mark for the values. The other functionals erred alike. The cell's size and the search's limits explain a part. The rest, which wasn't tested, is probably that real samples are off stoichiometry, and diffuse by clusters of defects or along boundaries. So diffusion in a real film may be many decades faster. The barrier wasn't checked apart from the other terms. In tests, a final mesh 1.6 times as dense moved 9 barriers by 0.01 eV on average (0.4% of their size, and 0.03 eV at most), and 21 vacancies' formation energies by 0.03 eV on average (1.4% of their size, and 0.13 eV at most). Cells of twice the size moved 14 barriers by 0.09 eV on average (3.0% of their size, and 0.39 eV at most), and 12 vacancies' formation energies by 0.07 eV on average (2.3% of their size, and 0.29 eV at most). VASP in our DFT code's place moved 7 barriers by 0.01 eV on average (0.3% of their size, and 0.02 eV at most), and 4 vacancies' formation energies by 0.01 eV on average (0.3% of their size, and 0.02 eV at most). The search can miss a lower path or form. Of 53 routes that a test searched again, twice as hard and with other potentials, 4 ended with a saddle or a resting form over 0.1 eV lower, and 2 with one that much higher, by up to 23% of the barrier. Binding energies are less sure in proportion. The denser mesh moved 7 of them by 0.03 eV on average (9% of their size, and 0.06 eV at most), and the larger cells moved 10 by 0.04 eV (10%, and 0.14 eV at most).", "doubts": ["Some of these results are doubtful; see the notes after them."], "host": {"name": "Ti₅Si₃", "structure": "Mn₅Si₃ type", "space_group": "P6_3/mcm (193)", "r²SCAN lattice constants, Å": [7.444, 7.444, 5.113], "r²SCAN bulk modulus, GPa": 148, "supercell": "144 sites, at least 12.89 Å from their images", "formation energy, eV per atom": {"r²SCAN": -0.81, "PBEsol": -0.84, "RPBE": -0.75, "optB86b-vdW": -0.78}, "r²SCAN chemical potentials, in eV from the pure elements'": {"Ti-rich": {"Ti": 0.0, "Si": -2.17}, "Si-rich": {"Ti": -1.3, "Si": 0.0}}}, "values": {"migration barrier, eV": {"r²SCAN": 2.93, "PBEsol": 2.89, "RPBE": 2.73, "optB86b-vdW": 2.78}, "vacancy's formation energy, eV": {"against pure Ti": {"r²SCAN": 2.87, "PBEsol": 3.0, "RPBE": 2.67, "optB86b-vdW": 2.82}, "Ti-rich": {"r²SCAN": 2.87, "PBEsol": 3.0, "RPBE": 2.67, "optB86b-vdW": 2.82}, "Si-rich": {"r²SCAN": 1.56, "PBEsol": 1.66, "RPBE": 1.47, "optB86b-vdW": 1.58}}, "activation energy with equilibrium vacancies, eV": {"Ti-rich": {"r²SCAN": 5.77, "PBEsol": 5.87, "RPBE": 5.38, "optB86b-vdW": 5.58}, "Si-rich": {"r²SCAN": 4.47, "PBEsol": 4.53, "RPBE": 4.18, "optB86b-vdW": 4.34}}, "binding energy of the lowest pair, eV": {"r²SCAN": 0.02, "PBEsol": 0.02, "RPBE": 0.02, "optB86b-vdW": 0.02}, "activation energy at a fixed concentration of vacancies, eV": {"r²SCAN": 2.91, "PBEsol": 2.87, "RPBE": 2.71, "optB86b-vdW": 2.76}, "the path's highest hop that moves the guest": {"in which": "the guest moves 3.09 Å", "its top over the lowest pair, eV": {"r²SCAN": 2.93, "PBEsol": 2.77, "RPBE": 2.69, "optB86b-vdW": 2.68}}, "directions": "That barrier is for travel along [0 0 1] or any equivalent. A vacancy that goes further than 5.7 Å from the guest wasn't tried, and might open more directions at that barrier.", "migration barrier in all three dimensions (an upper bound), eV": {"r²SCAN": 3.81, "PBEsol": 3.68, "RPBE": 3.46, "optB86b-vdW": 3.61}, "agreement": "r²SCAN, PBEsol, RPBE and optB86b-vdW put the migration barrier from 2.73 to 2.93 eV, a spread of 7% of r²SCAN's value."}, "rates": {"about": "Each is log₁₀ of a rate in s⁻¹, as ν exp(−E/kT) with that functional's energy. ν is 2.5 THz, the frequency in a sine-shaped well of the limiting hop's r²SCAN height, length and mass. That leaves out the entropy and the number of equivalent hops, which can add two or more decades, and an error of 0.1 eV is 0.75 decades at 400 °C.", "one pair's passages over the highest saddle": {"100 °C": {"r²SCAN": -27.1, "PBEsol": -26.7, "RPBE": -24.5, "optB86b-vdW": -25.1}, "400 °C": {"r²SCAN": -9.5, "PBEsol": -9.3, "RPBE": -8.1, "optB86b-vdW": -8.4}, "800 °C": {"r²SCAN": -1.4, "PBEsol": -1.2, "RPBE": -0.4, "optB86b-vdW": -0.7}}}, "the lowest form, in r²SCAN": {"form": "The guest is on a site of Ti, 0.09 Å from its centre. Empty site: Ti (4.8 Å from the guest).", "guest's nearest atoms' distances, Å": {"Si": [2.62, 2.64, 2.76, 2.83, 2.83], "Ti": [3.15, 3.16, 3.16, 3.16, 3.17, 3.17, 3.17, 3.18, 3.18, 3.19]}, "guest's moment, μB": 0.0, "relaxation volume, Å³": -1.5, "atoms around the guest (x y z from it, Å)": "Si 2.09 1.58 0.00; Si -2.43 -1.02 0.06; Si 1.39 -2.38 0.00; Si 0.58 -0.98 2.59; Si 0.58 -0.98 -2.60; Ti -1.83 -0.09 -2.57; Ti -1.80 -0.06 2.59; Ti -0.89 -2.74 -1.29; Ti -0.89 -2.75 1.28; Ti -2.76 1.55 -0.01; Ti 1.00 1.55 2.57; Ti 1.00 1.56 -2.58; Ti 2.85 -0.60 1.28; Ti 2.85 -0.60 -1.29; Ti 0.07 3.19 -0.01"}, "the highest saddle, in r²SCAN": {"on a hop in which": "the guest moves 3.09 Å", "guest's nearest atoms' distances, Å": {"Si": [2.62, 2.62, 3.14, 3.14], "Ti": [2.73, 2.73, 3.15, 3.16, 3.16]}, "guest's moment, μB": 0.29, "relaxation volume, Å³": 5.6, "atoms around the guest (x y z from it, Å)": "Si -1.53 -1.49 1.51; Si 1.53 -1.49 -1.51; Ti 2.00 1.15 -1.46; Ti -2.00 1.15 1.46; Si 2.72 1.01 1.20; Si -2.72 1.02 -1.20; Ti 0.00 -3.15 0.00; Ti -0.89 2.77 -1.24; Ti 0.89 2.77 1.24"}, "path": {"about": "Energies here are r²SCAN's with the quicker settings, over form A, which is the lowest with the final ones. These hops can be repeated without end, and each round advances the guest by 2.56 Å along [0 0 1] on average.", "forms": {"A": {"energy, eV": 0.0, "form": "The guest is on a site of Ti, 0.09 Å from its centre. Empty site: Ti (4.8 Å from the guest)."}, "B": {"energy, eV": 0.75, "form": "The guest is on a site of Ti, 0.12 Å from its centre. Empty site: Ti (3.1 Å from the guest)."}, "C": {"energy, eV": 0.83, "form": "The guest is on a site of Ti, 0.06 Å from its centre. Empty site: Ti (4.5 Å from the guest)."}, "D": {"energy, eV": 0.76, "form": "The guest is on a site of Ti, 0.11 Å from its centre. Empty site: Ti (3.1 Å from the guest)."}}, "hops": [{"from": "B", "to": "C", "in which": "an atom of Ti moves 3.19 Å", "top, eV": 2.96}, {"from": "C", "to": "D", "in which": "an atom of Ti moves 3.22 Å", "top, eV": 2.92}, {"from": "D", "to": "D", "in which": "the guest moves 3.09 Å", "top, eV": 2.9}, {"from": "D", "to": "C", "in which": "an atom of Ti moves 3.22 Å", "top, eV": 2.92}, {"from": "C", "to": "B", "in which": "an atom of Ti moves 3.19 Å", "top, eV": 2.96}]}, "notes_on_the_results": {"doubts": ["The final run for another saddle fell 0.11 eV into another electronic or magnetic state, and the atoms weren't relaxed again."]}, "run_times": ["r²SCAN relaxation of the perfect supercell, in our DFT code (144 atoms): 132 s on 16 vCPUs (AMD EPYC).", "r²SCAN single points at the full cutoff, on the fine mesh with a search for lower electronic states, and on the coarse mesh, in our DFT code, 10 runs (143 to 144 atoms): 1,320 to 6,091 s each on 32 vCPUs (AMD EPYC, AMD EPYC 9755, Intel Xeon).", "single points in PBEsol, RPBE, optB86b-vdW, in our DFT code, 4 runs (143 to 144 atoms): 230 to 13,540 s each on 8 vCPUs (AMD EPYC, AMD EPYC 9755, Intel Xeon).", "relaxations of a reference crystal or molecule in each functional, in our DFT code, 8 runs (2 to 16 atoms): 5 to 34 s each on 8 vCPUs (AMD EPYC).", "a search for forms and paths with the learned potential PET-OMat-S 1.0, which only proposes structures (143 atoms): 531 s on 8 vCPUs (Intel Xeon).", "a stretch of the search for the lowest path, which is many r²SCAN relaxations and elastic bands, in our DFT code, 4 runs (143 atoms): 693 to 3,914 s each on 16 vCPUs (AMD EPYC, Intel Xeon).", "a search for single sites' forms with the learned potential PET-OMat-S 1.0, which only proposes structures, 2 runs (143 to 144 atoms): 127 to 348 s each on 4 vCPUs (AMD EPYC, Intel Xeon).", "r²SCAN relaxations of one site, in our DFT code, 2 runs (143 to 144 atoms): 972 to 1,267 s each on 8 vCPUs (AMD EPYC, Intel Xeon)."]}